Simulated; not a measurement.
{"formula": "Y2Ti3Sn4", "space_group": "Pnma", "property": "relaxed structure and formation energy", "method": {"name": "r²SCAN", "program": "dft", "known_error": "On alloys and other crystals with few anions or none in our tests, it missed measured formation enthalpies by 0.05 eV per atom and volumes by 1.5% on average. Its competing phases and elements may have used any of our builds. Put on one zero, their energies agreed within 0.13 meV per atom in nine of ten, but about one magnetic run in fifty ended in another state."}, "notes": ["A learned potential took the relaxation's first steps, and DFT finished it. No distortion of lower symmetry was looked for, except any that an order of spins or orbitals brings, so the crystal may be unstable against one.", "The values with spin–orbit coupling rest on a further run, with no atom moved and the spins started along c. All the others leave it out.", "The hull is built from a list of measured and predicted phases of these elements, in the same method. Most of those were relaxed by a learned potential and then loosely by DFT, which in a few left the potential's cell as it was.", "In our tests the cohesive energies of 22 transition metals missed by 0.4 eV per atom on average, and a compound carries its elements' errors in proportion.", "The states at the Fermi level are averaged over about 0.1 eV.", "A label such as Ti1 counts that element's sites, in the structure's order.", "The formation energy is relative to hcp Y (ferromagnetic in r²SCAN, unlike the real metal; the moments lower that metal by about 40 meV per Y atom), ω-Ti (lower in r²SCAN than its usual form) and grey Sn.", "Our list of phases has no other structure of this formula, so none was compared.", "r²SCAN puts grey tin, the reference for Sn, about 0.1 eV per atom too far below white tin, the metal (against the real difference in Mehl et al., arXiv:2010.07168). So a metal's formation energy can be about 0.1 eV too high for each Sn atom, as our fit to measured intermetallics also finds, with a wide scatter. That changes its energy above the hull only where elemental Sn is a competing phase.", "r²SCAN can give a metal moments that are too large, or that the real one lacks, and can choose the wrong order."], "structure": {"cell": {"a": 7.48, "b": 14.291, "c": 7.618}, "sites": [["Y", "8d", 0.0131, 0.0931, 0.1745], ["Ti", "4c", 0.1684, 0.25, 0.5142], ["Ti", "8d", 0.1551, 0.6282, 0.3397], ["Sn", "4c", 0.0368, 0.25, 0.8713], ["Sn", "4c", 0.3164, 0.25, 0.1464], ["Sn", "8d", 0.1813, 0.0441, 0.547]], "relaxed_in": "r²SCAN", "before_relaxation": {"source": "a guess, made by putting other elements into another crystal's structure, and relaxing or resizing it with learned potentials", "space_group": "Pnma", "cell": {"a": 7.456, "b": 14.254, "c": 7.62}, "sites": [["Y", "8d", 0.0124, 0.0933, 0.1747], ["Ti", "4c", 0.1683, 0.25, 0.513], ["Ti", "8d", 0.1584, 0.6285, 0.3394], ["Sn", "4c", 0.0354, 0.25, 0.8682], ["Sn", "4c", 0.3155, 0.25, 0.1459], ["Sn", "8d", 0.181, 0.0457, 0.5466]]}}, "values": {"formation_energy_eV_per_atom": -0.627, "energy_above_hull_meV_per_atom": 0, "cohesive_energy_eV_per_atom": 4.55, "band_gap_eV": 0.0, "states_at_fermi_level_per_eV_per_atom": 0.54, "unenhanced_sommerfeld_coefficient_mJ_per_K2_per_mol_of_atoms": 1.27, "density_g_per_cm3": 6.49, "volume_Å3_per_atom": 22.62, "magnetic_order": "ferromagnetic", "kind_of_order_is_decided_in_this_method": true, "net_moment_μB_per_formula_unit": 2.8, "formation_energy_with_spin_orbit_eV_per_atom": -0.629, "band_gap_with_spin_orbit_eV": 0.0, "states_at_fermi_level_with_spin_orbit_per_eV_per_atom": 0.54, "dimensions_of_bonding": 3, "is_polar": false, "nearest_neighbours_Å": {"Ti–Sn": 2.77, "Y–Sn": 3.01}, "neighbours": {"Y": "7 Sn at 3.01 to 3.23 Å, 4 Ti at 3.57 to 3.71 Å and 1 Y at 3.77 Å", "Ti1": "6 Sn at 2.89 to 3.01 Å and 4 Ti (2 at 3.18 and 2 at 3.30 Å)", "Ti2": "6 Sn at 2.77 to 2.93 Å, 3 Ti (1 at 3.18, 1 at 3.30 and 1 at 3.48 Å) and 2 Y at 3.57 and 3.59 Å", "Sn1": "6 Ti (2 at 2.77, 2 at 2.89 and 2 at 2.90 Å), 1 Sn at 2.96 Å and 2 Y at 3.22 Å", "Sn2": "4 Ti (1 at 2.90, 2 at 2.92 and 1 at 3.01 Å), 1 Sn at 2.96 Å and 4 Y (2 at 3.01 and 2 at 3.20 Å)", "Sn3": "4 Ti at 2.81 to 2.95 Å, 1 Sn at 3.08 Å and 4 Y at 3.08 to 3.23 Å"}, "lowest_mixture_of_other_formulas": [{"formula": "YSn", "space_group": "Cmcm", "share_of_atoms": 0.389, "formation_energy_eV_per_atom": -0.853, "structure_is_by_analogy": true}, {"formula": "Ti6Sn5", "space_group": "P6_3/mmc", "share_of_atoms": 0.306, "formation_energy_eV_per_atom": -0.397, "structure_is_from": "the Materials Project"}, {"formula": "YTi6Sn4", "space_group": "R-3m", "share_of_atoms": 0.306, "formation_energy_eV_per_atom": -0.498, "structure_is_from": "OQMD"}], "energy_above_that_mixture_meV_per_atom": -22}, "notes_on_the_results": {"notes": ["The relaxed crystal is itself among the listed phases, one built by analogy with a form of Tb₂Ti₃Ge₄."]}, "run_times": {"relaxation_and_ground_state": ["The learned potential PET-MAD, first guess at the structure, which DFT may not use (36 atoms): 16 s on 4 vCPUs (AMD EPYC).", "r²SCAN single point, 19 runs: from 13 s (36 atoms, 48 k-points, light settings) to 3.6 min (36 atoms, 48 k-points, spin-polarised, light settings) on 16 vCPUs (Intel Xeon), summing to 30 min.", "r²SCAN relaxation, 3 runs (36 atoms, 48 k-points, spin-polarised, 5 steps): 58 s to 3.8 min each on 16 vCPUs, summing to 6.5 min.", "r²SCAN single point with band energies (36 atoms, 120 k-points, bands at 84 k-points, spin-polarised): 5.0 min on 16 vCPUs (Intel Xeon).", "r²SCAN single point with density of states (36 atoms, 24 k-points, 192-point k-mesh for the density of states, spin-polarised): 2.1 min on 16 vCPUs (Intel Xeon).", "r²SCAN+SOC single point with density of states (36 atoms, 24 k-points, 192-point k-mesh for the density of states): 5.0 min on 16 vCPUs (Intel Xeon).", "Together these used 13 vCPU-hours."]}}